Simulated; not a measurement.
{"formula": "Tl3Hg2Cl7", "space_group": "I4/mmm", "property": "refractive index and optical absorption", "method": {"name": "r²SCAN+rVV10 by independent particles, moved to HSE06's gap, without excitons, local fields, phonons or spin–orbit coupling", "program": "dft", "known_error": "In our tests on 54 crystals with direct gaps over 1.2 eV, it missed the refractive index measured below the gap by 3% on average, while Abbe numbers were about a quarter too high, and absorption near the edge was often only half the measured."}, "notes": ["If p, d or f levels of Tl and Hg form a band edge, spin–orbit coupling mixes them, which can brighten a weak or forbidden transition, though not one that parity forbids, and can shrink the spread between polarisations.", "The onsets share the error of HSE06's gap. In our tests on 150 semiconductors to which it gave 1 to 4 eV, HSE06 missed the measured gap by 0.3 eV on average, and was up to about 1 eV too narrow in ionic ones.", "In our tests on five halides of Tl or Pb, HSE06's gap with the coupling was 0.4 to 1.0 eV narrower than the measured one.", "The remaining notes are on the crystal's structure and ground state.", "Without spin–orbit coupling, the gap in r²SCAN+rVV10 of a halide of Tl or Pb is typically about 10% too narrow."], "values": {"refractive_index_at_long_wavelengths": 2.1, "electronic_permittivity": 4.39, "refractive_index_at_589_nm": 2.22, "refractive_index_at_589_nm_by_polarisation": {"across c": 2.17, "along c": 2.3}, "birefringence_at_long_wavelengths": 0.091, "birefringence_at_589_nm": 0.131, "abbe_number": null, "onset_of_direct_absorption_at_1_per_μm_eV": 2.45, "onset_above_band_gap_eV": 0.84, "onset_of_direct_absorption_at_10_per_μm_eV": 3.56, "direct_absorption_at_589_nm_per_μm": 0, "efficiency_of_an_ideal_solar_cell_0.5_μm_thick_by_direct_absorption_percent": 7.7}, "structure": {"cell": {"a": 5.254, "c": 25.407}, "sites": [["Tl", "2a", 0, 0, 0], ["Tl", "4e", 0, 0, 0.1761], ["Hg", "4e", 0, 0, 0.3959], ["Cl", "2b", 0, 0, 0.5], ["Cl", "4e", 0, 0, 0.296], ["Cl", "8g", 0, 0.5, 0.095]], "relaxed_in": "r²SCAN+rVV10", "starting_structure": "a calculated one from the Alexandria database"}, "ground_state": {"method": "r²SCAN+rVV10", "program": "dft", "energy_above_hull_meV_per_atom": 59, "magnetic_order": "none"}, "notes_on_the_results": {"notes": ["Every transition is moved up by 0.58 eV, which makes the least direct gap 2.42 eV, as in HSE06. The band gap in HSE06 is 1.61 eV, and without phonons nothing is absorbed between the two.", "The transition across r²SCAN+rVV10's least direct gap, at Γ, is forbidden or nearly so: its Kane energy 2|p|²/m is under 0.01 eV. The first transition at that point whose mean Kane energy is 1 eV or more lies 1.19 eV higher.", "Some polarisation reaches 1 per μm at 2.42 eV, and at 2.52 eV all of them do, a spread of 0.10 eV. By axis, it is first reached at 2.52 eV across c and 2.42 eV along c.", "Up to 9 eV, the mean ε₂, smoothed by 0.1 eV, has peaks of 4.6 at 5.3 eV and 8.0 at 6.6 eV.", "The mean index rises by 0.1371 from 656 to 486 nm, for an Abbe number of 8.9, which doesn't count, since the crystal absorbs at or near those wavelengths.", "Sunlight (AM1.5G) offers 25.2 mA/cm² above the band gap of 1.61 eV, of which a film 500 nm thick on a mirror, with no reflection at its front, absorbs 6.6 by direct transitions. With only the radiative loss of a perfect absorber with that gap, a film's efficiency would be 7.7%. With so indirect a gap a real film also absorbs with a phonon's help, as silicon does, and could be far more efficient.", "Spin–orbit coupling, which is left out, narrows the band gap by 0.06 eV, but hardly changes the least direct one."]}, "run_times": {"this_property": ["HSE06 single point with band energies (12 atoms, 75 k-points, bands at 5 k-points): 63 s on 16 vCPUs (Intel Xeon).", "r²SCAN+rVV10 single point with independent-particle optics (12 atoms, 100 k-points, 50-point k-mesh for the optics, 126 bands, k·p interpolation between the k-points): 1.9 min on 4 vCPUs (Intel Xeon).", "r²SCAN+rVV10 single point with independent-particle optics (12 atoms, 100 k-points, 1 k-point for the optics, 23 empty bands): 57 s on 4 vCPUs (Intel Xeon).", "Together these used 28 vCPU-minutes."]}}